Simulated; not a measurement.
{"material": "amorphous SiO₂/largely crystalline HfO₂ with an oxide layer of 75% Ga and 25% W", "family": "dipole layers between amorphous silica and largely crystalline hafnia", "design": {"dopant": "W", "codopant": "Ga", "share": 75}, "added_cations_1e14_per_cm2": {"Ga": 5.44, "W": 1.81}, "method": "Learned potentials made this structure. NEP89 quenched the two films, and PET-MAD relaxed them, and then, with every mass set to 25 u, melted the middle of the stack at 5000 K, held it at 3200 K for 4.5 ps, cooled it to 1400 K in 9 ps and then to 100 K, and relaxed it. r²SCAN at 500 eV (PAW, Γ point, dipole correction) then relaxed it for up to 12 steps, towards 0.12 eV/Å. Atoms tagged 0 stayed where the potentials put them, and those tagged 2 moved as one body. The undoped stacks' and crystalline oxides' values were calculated beforehand in the DFT code, with the same PAW files. A threshold shift is the vacuum step of a blank, which is the same stack with a layer of HfO₂, less this stack's.", "check_against_measurements": "This method missed its check: for six elements, differences between mean shifts were 0.32 V off, where 0.25 was allowed and predicting no change gives 0.44. That supports a large change's direction, and not its size. The other quantities are unchecked. No measured shift was compared for Ga. No measured shift was compared for W.", "limits": "There is no silicon channel, gate metal or fixed charge, and the layer was put at the interface by hand. The potentials have no explicit long-range electrostatics. PET-MAD's energies favour large dipoles more than r²SCAN's do, so it probably exaggerates differences between layers. The slab's free faces can set its gap. The melt's height is fixed by an assumed volume for each oxide, which the added thickness mostly repeats.", "note": "This is one small glass. Its step scatters from glass to glass by 0.6 to 1.2 V, depending on the layer, so only the mean of many is a prediction. A state's shares are as the DFT code divides it among the atoms, and another division would give other shares.", "zero_of_the_shifts": "The blank only adds HfO₂ to HfO₂, which should shift nothing, yet its vacuum step lies 0.26 ± 0.05 V from that of the stack with no layer, for an unknown cause. So the zero of these shifts is unsure by about that much, and those from the blank were mostly more negative than the measured ones.", "threshold_shift_of_all_cells_V": {"mean": 0.185, "standard_error": 0.071, "cells": 127, "mean_from_the_stack_with_no_layer": 0.453}, "r2SCAN": {"vacuum_step_hafnia_less_silica_eV": -1.267, "slab_gap_eV": 2.705, "highest_filled_state_shares": {"Si": 0.0, "O": 0.96, "Hf": 0.04, "Ga": 0.01, "W": 0.0}, "lowest_empty_state_shares": {"Si": 0.01, "O": 0.43, "Hf": 0.01, "Ga": 0.01, "W": 0.53}, "threshold_shift_V": -0.754, "largest_force_left_eV_per_angstrom": 0.092, "dopants": {"Ga": {"effective_coordination_number": 4.15, "oxygen_bond_angstrom": 1.884, "share_of_its_oxygens_on_Si": 0.24, "share_of_its_oxygens_on_Hf": 0.71}, "W": {"effective_coordination_number": 3.95, "oxygen_bond_angstrom": 1.775, "share_of_its_oxygens_on_Si": 0.25, "share_of_its_oxygens_on_Hf": 0.38}}, "Si_O_Si_bridges": 43, "oxygens_on_one_Si": 10, "O_O_bonds": 0}, "structure_from_the_learned_potentials": {"cell_angstrom": [10.5, 10.5, 29.0], "elements": "Si O O Si O O Si O O O O O O O O O O O Si Si O Si O O O O Si Si O O Si O O Si Si O Si O Si Si O O O O Si Si O O O O O O O Si Si O O O Si Si Si O O Si O O O Si O O O Si O Hf Hf O Hf O O O Hf O O Hf O O O O O O Hf Hf Hf O O O O Hf O Hf Hf O O Hf Hf O O Hf O Hf Hf O Hf O Hf O Hf O O O O O Hf O O Hf O O O Hf O O O O O O O O O O O Hf O Hf O O O Ga O Ga O Ga W O O Ga O O O W O O O O Ga O Ga", "tags": "11011001011100100110111101100100010001010000011110010010001101101000101011122212211221222112121122221112122112222112111122112212112121122122111211111111111111111111111", "positions_angstrom": [[2.817, 9.56, 11.185], [3.312, 6.591, 10.017], [6.627, 9.704, 5.551], [9.436, 2.034, 11.893], [9.064, 6.033, 11.972], [6.718, 4.893, 7.745], [4.509, 2.993, 8.458], [5.885, 2.928, 9.308], [7.6, 8.615, 7.843], [0.297, 5.523, 14.48], [5.542, 3.792, 12.87], [6.792, 9.727, 10.345], [5.556, 5.339, 5.408], [1.045, 4.351, 6.068], [3.93, 9.832, 10.038], [8.348, 3.036, 8.408], [1.243, 9.675, 5.682], [7.511, 4.686, 10.342], [3.047, 6.732, 11.604], [0.204, 8.68, 6.458], [6.436, 6.194, 12.318], [7.12, 10.458, 11.801], [2.48, 7.962, 19.446], [1.378, 9.196, 10.502], [4.457, 6.346, 7.527], [8.953, 3.086, 12.992], [5.314, 5.334, 13.168], [7.862, 9.688, 6.628], [9.864, 2.401, 6.371], [1.43, 6.46, 11.979], [4.021, 10.445, 8.567], [7.293, 3.114, 5.96], [2.915, 6.08, 5.434], [0.697, 2.292, 9.778], [3.371, 5.82, 8.59], [4.822, 3.277, 6.878], [7.117, 3.914, 8.988], [0.329, 0.774, 9.32], [1.555, 5.878, 6.324], [7.575, 6.052, 11.19], [3.652, 4.265, 9.007], [3.831, 10.454, 5.447], [1.917, 5.953, 7.905], [3.85, 1.557, 8.657], [6.113, 4.17, 6.406], [1.779, 1.598, 12.346], [7.547, 7.233, 10.107], [2.208, 0.272, 15.502], [5.851, 0.763, 12.39], [1.891, 1.73, 6.3], [5.171, 9.845, 7.586], [1.927, 2.321, 10.859], [8.015, 0.734, 7.116], [0.844, 2.901, 6.804], [8.476, 3.406, 14.493], [9.223, 9.119, 5.95], [2.683, 10.059, 7.732], [0.941, 3.118, 8.418], [0.212, 9.672, 9.48], [7.776, 8.724, 9.509], [2.395, 0.167, 6.245], [3.869, 5.738, 12.526], [8.254, 1.071, 11.447], [8.362, 2.306, 6.937], [0.201, 1.164, 12.434], [4.749, 7.971, 5.528], [0.517, 7.113, 6.066], [4.431, 6.442, 5.913], [9.262, 9.192, 9.999], [0.293, 8.938, 8.065], [9.953, 2.902, 10.619], [5.069, 9.499, 5.987], [2.227, 7.874, 15.23], [5.93, 2.079, 16.611], [9.196, 5.535, 19.187], [3.673, 9.033, 21.773], [4.79, 7.284, 22.062], [6.155, 0.282, 23.534], [2.232, 0.849, 18.917], [3.671, 5.538, 21.774], [4.788, 0.283, 22.059], [10.014, 8.053, 13.678], [7.5, 4.324, 19.308], [7.454, 9.027, 23.163], [3.673, 2.035, 21.772], [2.247, 3.393, 19.557], [8.923, 5.53, 21.774], [6.199, 2.027, 21.576], [8.598, 0.277, 23.584], [7.635, 6.84, 19.619], [5.911, 5.654, 19.182], [2.205, 9.032, 23.166], [2.617, 5.358, 19.479], [3.349, 3.785, 23.586], [5.996, 4.23, 16.718], [9.851, 3.616, 19.919], [8.598, 3.776, 23.583], [4.788, 3.786, 22.06], [8.602, 7.279, 23.59], [7.45, 2.027, 23.16], [2.686, 2.259, 15.589], [0.888, 5.372, 18.321], [9.405, 10.357, 15.406], [2.202, 2.034, 23.162], [7.592, 8.961, 19.824], [0.906, 3.784, 23.536], [8.924, 9.027, 21.773], [0.526, 4.506, 16.454], [5.268, 5.79, 14.768], [10.042, 7.279, 22.065], [10.038, 3.779, 22.06], [0.953, 9.022, 21.582], [7.453, 5.528, 23.163], [10.423, 0.238, 19.949], [3.916, 1.993, 19.286], [3.354, 7.286, 23.592], [0.785, 8.944, 19.454], [2.6, 4.366, 15.773], [5.968, 9.095, 18.707], [1.113, 2.687, 17.103], [6.201, 9.025, 21.578], [6.161, 7.279, 23.536], [0.681, 2.036, 19.09], [4.653, 4.029, 19.937], [6.156, 3.782, 23.534], [2.202, 5.534, 23.166], [3.968, 2.19, 17.275], [0.949, 2.027, 21.578], [3.86, 5.587, 17.978], [7.283, 5.897, 16.027], [6.2, 5.529, 21.578], [3.755, 9.082, 17.307], [0.95, 5.528, 21.58], [9.06, 1.709, 18.12], [9.017, 5.513, 17.148], [3.348, 0.285, 23.584], [8.922, 2.026, 21.77], [4.437, 0.157, 20.001], [0.911, 7.278, 23.541], [0.907, 0.284, 23.535], [10.11, 7.385, 19.919], [7.807, 2.22, 19.663], [6.163, 6.812, 17.424], [10.038, 0.278, 22.06], [8.471, 9.17, 18.0], [0.8, 9.063, 17.414], [2.177, 2.442, 13.642], [8.509, 9.158, 14.433], [6.785, 0.183, 16.538], [8.689, 0.265, 17.001], [7.217, 2.395, 14.843], [6.752, 8.755, 17.059], [2.251, 9.187, 16.345], [3.3, 8.262, 12.013], [7.945, 4.934, 14.436], [4.167, 8.868, 19.242], [7.53, 7.928, 15.51], [7.76, 0.348, 20.235], [7.674, 9.375, 12.86], [10.457, 6.489, 13.058], [4.636, 1.975, 14.966], [9.67, 3.324, 15.555], [2.681, 0.254, 12.243], [4.785, 7.139, 20.009], [4.287, 5.056, 16.254], [6.099, 2.023, 18.642], [5.774, 2.145, 13.517]]}, "structure_after_r2SCAN": {"cell_angstrom": [10.5, 10.5, 29.0], "elements": "Si O O Si O O Si O O O O O O O O O O O Si Si O Si O O O O Si Si O O Si O O Si Si O Si O Si Si O O O O Si Si O O O O O O O Si Si O O O Si Si Si O O Si O O O Si O O O Si O Hf Hf O Hf O O O Hf O O Hf O O O O O O Hf Hf Hf O O O O Hf O Hf Hf O O Hf Hf O O Hf O Hf Hf O Hf O Hf O Hf O O O O O Hf O O Hf O O O Hf O O O O O O O O O O O Hf O Hf O O O Ga O Ga O Ga W O O Ga O O O W O O O O Ga O Ga", "tags": "11011001011100100110111101100100010001010000011110010010001101101000101011122212211221222112121122221112122112222112111122112212112121122122111211111111111111111111111", "positions_angstrom": [[2.805, 9.559, 11.179], [3.316, 6.642, 9.976], [6.627, 9.704, 5.551], [9.38, 1.991, 11.805], [8.984, 6.065, 11.947], [6.718, 4.893, 7.745], [4.509, 2.993, 8.458], [5.886, 2.928, 9.303], [7.6, 8.615, 7.843], [0.178, 5.54, 14.37], [5.484, 3.774, 12.651], [6.741, 9.755, 10.204], [5.556, 5.339, 5.408], [1.045, 4.351, 6.068], [3.916, 9.83, 10.035], [8.348, 3.036, 8.408], [1.243, 9.675, 5.682], [7.507, 4.685, 10.335], [2.99, 6.744, 11.549], [0.204, 8.68, 6.458], [6.314, 6.218, 12.206], [7.025, 10.461, 11.667], [2.366, 7.87, 19.208], [1.362, 9.22, 10.493], [4.457, 6.346, 7.527], [8.958, 3.061, 12.901], [5.22, 5.294, 13.016], [7.862, 9.688, 6.628], [9.864, 2.401, 6.371], [1.356, 6.495, 11.852], [4.021, 10.445, 8.567], [7.293, 3.114, 5.96], [2.915, 6.08, 5.434], [0.661, 2.256, 9.736], [3.371, 5.82, 8.59], [4.822, 3.277, 6.878], [7.117, 3.914, 8.988], [0.255, 0.76, 9.25], [1.555, 5.878, 6.324], [7.508, 6.065, 11.145], [3.652, 4.265, 9.007], [3.831, 10.454, 5.447], [1.917, 5.953, 7.905], [3.85, 1.557, 8.657], [6.113, 4.17, 6.406], [1.693, 1.541, 12.272], [7.5, 7.236, 10.064], [2.105, 0.212, 15.307], [5.731, 0.725, 12.239], [1.891, 1.73, 6.3], [5.171, 9.845, 7.586], [1.9, 2.238, 10.791], [8.015, 0.734, 7.116], [0.844, 2.901, 6.804], [8.362, 3.378, 14.35], [9.223, 9.119, 5.95], [2.683, 10.059, 7.732], [0.941, 3.118, 8.418], [0.185, 9.666, 9.477], [7.761, 8.72, 9.483], [2.395, 0.167, 6.245], [3.748, 5.675, 12.431], [8.151, 1.093, 11.363], [8.362, 2.306, 6.937], [0.124, 1.064, 12.303], [4.749, 7.971, 5.528], [0.517, 7.113, 6.066], [4.431, 6.442, 5.913], [9.243, 9.164, 10.006], [0.293, 8.938, 8.065], [9.926, 2.884, 10.566], [5.069, 9.499, 5.987], [2.09, 7.817, 14.86], [5.81, 2.029, 16.394], [9.072, 5.442, 18.98], [3.556, 8.918, 21.508], [4.674, 7.169, 21.797], [6.039, 0.166, 23.27], [2.104, 0.744, 18.627], [3.555, 5.423, 21.509], [4.671, 0.168, 21.795], [9.976, 8.114, 13.535], [7.387, 4.219, 19.073], [7.337, 8.912, 22.898], [3.556, 1.92, 21.507], [2.128, 3.278, 19.345], [8.807, 5.415, 21.509], [6.083, 1.912, 21.311], [8.481, 0.162, 23.32], [7.502, 6.739, 19.384], [5.798, 5.533, 18.912], [2.088, 8.916, 22.902], [2.52, 5.24, 19.287], [3.232, 3.67, 23.321], [5.892, 4.181, 16.573], [9.746, 3.512, 19.671], [8.481, 3.661, 23.319], [4.671, 3.671, 21.795], [8.486, 7.164, 23.326], [7.334, 1.912, 22.896], [2.556, 2.204, 15.431], [0.782, 5.295, 18.134], [9.299, 10.367, 15.186], [2.086, 1.918, 22.897], [7.474, 8.856, 19.567], [0.79, 3.669, 23.271], [8.808, 8.912, 21.508], [0.426, 4.462, 16.289], [5.175, 5.729, 14.609], [9.925, 7.164, 21.8], [9.921, 3.664, 21.796], [0.837, 8.907, 21.318], [7.336, 5.413, 22.898], [10.305, 0.117, 19.682], [3.787, 1.88, 19.053], [3.238, 7.171, 23.328], [0.669, 8.836, 19.182], [2.487, 4.322, 15.604], [5.842, 9.02, 18.459], [1.001, 2.62, 16.891], [6.084, 8.91, 21.314], [6.044, 7.164, 23.271], [0.562, 1.931, 18.856], [4.528, 3.922, 19.686], [6.04, 3.667, 23.269], [2.086, 5.419, 22.901], [3.861, 2.114, 17.065], [0.833, 1.912, 21.313], [3.735, 5.494, 17.77], [7.197, 5.872, 15.826], [6.084, 5.414, 21.313], [3.631, 8.904, 17.016], [0.834, 5.412, 21.315], [8.925, 1.622, 17.903], [8.9, 5.507, 16.958], [3.232, 0.17, 23.32], [8.806, 1.911, 21.505], [4.293, 0.039, 19.742], [0.794, 7.163, 23.276], [0.79, 0.168, 23.271], [9.978, 7.301, 19.662], [7.666, 2.106, 19.439], [6.025, 6.759, 17.179], [9.922, 0.163, 21.796], [8.349, 9.086, 17.743], [0.712, 8.882, 17.132], [2.004, 2.47, 13.526], [8.405, 9.151, 14.245], [6.656, 0.112, 16.296], [8.557, 0.199, 16.782], [7.101, 2.356, 14.65], [6.609, 8.697, 16.808], [2.139, 9.075, 16.047], [3.279, 8.252, 12.001], [7.798, 4.887, 14.235], [4.051, 8.743, 18.972], [7.435, 7.884, 15.273], [7.653, 0.233, 20.021], [7.571, 9.334, 12.679], [10.409, 6.538, 12.958], [4.51, 1.976, 14.758], [9.5, 3.323, 15.466], [2.652, 0.237, 12.254], [4.664, 7.02, 19.747], [4.184, 5.007, 16.057], [5.971, 1.912, 18.417], [5.652, 2.135, 13.323]]}, "run_times": ["melt and quench of 2 cells with the learned potential PET-MAD, 64 runs (167 atoms): 2,090 to 6,713 s each on 4 vCPUs (AMD EPYC, Intel Xeon).", "r²SCAN relaxation, 127 runs (167 atoms): 114 to 1,337 s each on 16 vCPUs (AMD EPYC, Intel Xeon).", "HSE06 single point, 4 runs (167 atoms): 432 to 1,443 s each on 16 vCPUs (AMD EPYC, Intel Xeon)."]}